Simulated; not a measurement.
{"formula": "SrTiO3", "space_group": "Pm-3m", "property": "the optical frequencies, with the atoms that move in each", "method": {"name": "lattice dynamics at Γ, starting from the crystal as relaxed in BLYP", "program": "our DFT code", "run_in": "BLYP", "as_run": ["Our DFT code calculated the vibrations at Γ by perturbation theory in BLYP, for the relaxed crystal."], "in_general": "The harmonic frequencies at the zone centre of the primitive cell are calculated in the ground state's own method and magnetic order, for a metal or an insulator. They leave out the longitudinal shift, anharmonicity and the rest of the zone, so they can't show that a crystal is stable. Against 15 or more crystals' measurements, r²SCAN's and HSE06's highest frequency was typically 2 or 3% off, more if soft. Our DFT code gives the force constants, or VASP the forces on displaced atoms, from which our own scripts take them. The scripts impose the crystal's symmetry and the acoustic sum rule, and find the modes.", "caveats": ["An imaginary frequency means that in BLYP the crystal would distort along that vibration."]}, "notes": ["Our DFT code calculated the vibrations at Γ by perturbation theory in BLYP, for the relaxed crystal."], "caution": "Some of these results are doubtful; see the notes after them.", "values": {"lowest_optical_vibration_at_Γ_in_cm⁻¹": -176, "highest_vibration_at_Γ_without_the_longitudinal_shift_in_cm⁻¹": 497}, "structure": {"cell": {"a": 3.972}, "sites": [["Sr", "1a", 0, 0, 0], ["Ti", "1b", 0.5, 0.5, 0.5], ["O", "3c", 0, 0.5, 0.5]], "relaxed_in": "BLYP", "starting_structure": "a measured one from the Crystallography Open Database"}, "notes_on_the_results": {"notes": ["Optical vibrations at Γ in cm⁻¹, each with the element that has the largest share of its kinetic energy: 176i (×3, 62% O), 138 (×3, 50% Sr), 233 (×3, 100% O), 497 (×3, 99% O). In a polar crystal these are the transverse frequencies.", "An imaginary frequency means that in BLYP the crystal would distort along that vibration. Moving the atoms along the vibration at 176i cm⁻¹ would lower the space group to P4mm, R3m or Amm2, or further, depending on how its components are combined.", "With an imaginary vibration, no element's frequency in step with its copies is given, nor the root mean square of all."]}, "run_times": {"this_calculation": ["Our DFT code, BLYP DFPT Γ-point phonons with their ground state (5 atoms, 256 k-points): 18 s on 4 vCPUs (Intel Xeon)."]}}